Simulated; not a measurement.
{"step": "cyclo[CCH2CH2CHCHCH2CHCH]* → cyclo[CCH2CH2CHCCH2CHCH]* + H*", "face": "Rh(100)", "about": "Part of a network of reactions for the thermal atomic layer deposition of Rh on itself. The slab was cut from the crystal at rev-vdW-DF2's lattice (a = 3.811 Å), and is 7.6 Å thick, with its lowest 60% of atoms held. In rev-vdW-DF2 its surface energy is 14% above that of the lowest face that was tried, (111). In rev-vdW-DF2's tests of this slab with Cl, CO and an adatom, a finer k-mesh than the energies' moved an energy of adsorption by up to 0.01 eV (0.6%), a wider cell (where the site was the same) by 0.007 eV (0.4%), and more held layers by 0.02 eV (1.1%), where the percentages are of those energies' mean size.", "method": "Plane-wave PAW DFT in our DFT code. rev-vdW-DF2 made the structures and vibrations, from starts that learned potentials proposed, and r²SCAN+rVV10, optB88-vdW and RPBE are single points on those structures. optB88-vdW is close kin to rev-vdW-DF2, so their agreement shows little, and RPBE has no dispersion, so it binds large fragments too weakly. A star marks what is adsorbed. Each fragment is alone in its cell on a clean face, where a film that grows is crowded and rough. Energies are electronic, with no zero-point energy unless they say so. The slab is Rh80, with its lowest 48 atoms held, in a cell of 1.16 nm² by 25 Å, with a dipole correction. Its k-mesh is 2×2 shifted for structures and 3×3 for energies, which are extrapolated from a Gaussian smearing of 0.2 eV. Each energy had a search for lower electronic states. rev-vdW-DF2's also tested for a magnet, and the other methods have spin only where it found one. Wavenumbers are with the slab held still, so by the reduced mass the stretch of a bond to one of its atoms is too low, by up to about half where that atom is much the lighter. Reactants and products are each at their lowest found, and apart, from runs that aren't among those timed here. Atoms count as bonded within 1.22 times the sum of their covalent radii plus 0.1 Å, and hollows of different stacking aren't told apart.", "search": "The learned potential PET-MAD began 18 scans and 40 guesses with the bonds half made, and refined the lowest, which it also tried at 24 other places. Another learned potential climbed from 32 copies of the lowest tops. DFT tried 1 of the lowest paths, and a lower one may exist. Moves between sites and conformers are taken to be faster than the step. One calculator jumped between all these structures, which is the likely cause of any warning on its trajectory's energy.", "known_errors": ["Against 15 barriers of small molecules on Ru, Rh, Ir and NiAl, derived from measurements (three are those of functionals that match molecular beams, one of them RPBE), the mean absolute error was 0.41 eV (46% of the mean size) in rev-vdW-DF2, 0.50 (55%) in r²SCAN+rVV10, 0.35 (39%) in optB88-vdW and 0.16 (18%) in RPBE. On average rev-vdW-DF2 put the 7 from the gas 0.56 eV (77%) too low, the 5 splittings on the surface 0.29 eV (31%) too low and the 3 recombinations 0.28 eV (22%) too high. In rev-vdW-DF2, 29 differences between them of over 0.2 eV (0.87 on average) were 58% off, and 86% had the right sign. So rev-vdW-DF2 missed our pass mark (0.2 eV and 25%, with differences under 50% off and 85% right in sign). RPBE met it. Trends between faces are barely tested. No measured case had a halogen, a precursor or a large ligand, or was on Mo or a silicide.", "A random 162 steps were searched again on PET-MAD alone, about three times as hard and from another seed. In rev-vdW-DF2 its top was over 0.1 eV lower (about 14% of a typical barrier) in 24, and that much higher in 11. Only 10 of the lower ones were converged saddles that lead to the products, and those were at most 0.5 eV lower.", "As a test of the program alone, VASP made r²SCAN+rVV10 single points on the same structures for 1099 steps of smaller fragments without spin. Its barriers differed from our DFT code's by a mean 0.004 eV (0.6% of their mean size), and by at most 0.03."], "outcome": "The top is a saddle that was converged on DFT's forces, with a negative curvature along its mode. DFT relaxations from its two sides gave the structures before and after it. Those could stop at 0.05 eV/Å, so either may be a shelf and no true minimum.", "top_above_the_reactants_eV": {"rev-vdW-DF2": 0.29, "r²SCAN+rVV10": 0.28, "optB88-vdW": 0.34, "RPBE": 0.37, "range": "0.09 eV, 28% of their mean size (0.06 eV without RPBE)"}, "reaction_energy_eV": {"rev-vdW-DF2": -0.23, "r²SCAN+rVV10": -0.29, "optB88-vdW": -0.19, "RPBE": -0.14, "range": "0.15 eV, 71% of their mean size (0.10 eV without RPBE)", "signs": "agree"}, "rates": {"about": "By transition-state theory, at kT/h over the highest in free energy of the top and the two sides, with no tunnelling, diffusion or count of equivalent paths. Where two fragments meet, a constant is per site, and is to be multiplied by both coverages. The adsorbate's atoms vibrate harmonically on a rigid slab, with imaginary modes and those under 50 cm⁻¹ raised to that, which understates the entropy of what is loosely bound.", "°C": [200, 300, 400], "forward": {"rev-vdW-DF2_zero_point_change_to_the_top_eV": -0.13, "rev-vdW-DF2_prefactor_over_the_top_at_300_°C_per_s": "7.6e+12", "log10_rate_constant_per_s": {"rev-vdW-DF2": [11.1, 11.5, 11.7], "r²SCAN+rVV10": [11.2, 11.5, 11.8], "optB88-vdW": [10.6, 11.0, 11.4], "RPBE": [10.3, 10.8, 11.2], "range": [0.9, 0.7, 0.6], "range_without_RPBE": [0.6, 0.5, 0.4]}}, "backward": {"rev-vdW-DF2_zero_point_change_to_the_top_eV": 0.01, "rev-vdW-DF2_prefactor_over_the_top_at_300_°C_per_s": "6.4e+12", "log10_rate_constant_per_s": {"rev-vdW-DF2": [7.2, 8.2, 8.9], "r²SCAN+rVV10": [6.6, 7.7, 8.5], "optB88-vdW": [7.1, 8.1, 8.8], "RPBE": [7.3, 8.3, 9.0], "range": [0.7, 0.6, 0.5], "range_without_RPBE": [0.6, 0.5, 0.4]}}}, "in_rev-vdW-DF2": {"apart": {"cyclo[CCH2CH2CHCHCH2CHCH]*": "C to 2 Rh (×3); C to 1 Rh (×2); H to 1 Rh", "cyclo[CCH2CH2CHCCH2CHCH]*": "C to 2 Rh (×2); C to 1 Rh (×3)", "H*": "H to 2 Rh"}, "along_the_path": {"before": {"eV_against_the_top_on_the_structures_mesh": -0.28, "parting_C9–H10_Å": 1.15, "bonded": "C to 2 Rh (×3); C to 1 Rh (×2); H to 1 Rh"}, "top": {"eV_against_the_top_on_the_structures_mesh": 0.0, "parting_C9–H10_Å": 1.59, "bonded": "C to 2 Rh (×3); C to 1 Rh (×2); H to 1 Rh"}, "after": {"eV_against_the_top_on_the_structures_mesh": -0.54, "parting_C9–H10_Å": 2.71, "bonded": "C to 2 Rh (×3); C to 1 Rh (×2); H to 2 Rh"}}, "at_the_top": {"bonds_to_the_slab_Å": {"C1–Rh(s)": [2.02, 2.05], "C2–Rh(s)": [2.22, 2.51], "C4–Rh(s)": [2.1], "C9–Rh(s)": [2.09, 2.11], "H10–Rh(s)": [1.62], "C11–Rh(s)": [2.19]}, "own_bonds_Å": {"C1–C2": 1.47, "C2–C4": 1.45, "C4–C6": 1.52, "C6–C9": 1.52, "C9–C11": 1.44, "C11–C13": 1.52, "C1–C16": 1.52, "C13–C16": 1.54}, "bader_charge_e": -0.37, "bader_charges_e": {"C1": -0.18, "C2": -0.14, "C4": -0.07, "C6": 0.05, "C9": -0.19, "C11": -0.09, "C13": 0.05, "C16": 0.04}, "work_function_eV": {"clean": 5.37, "with_it": 4.35}, "d_band_centre_of_the_bonded_atoms_when_clean_eV": -1.69, "largest_move_of_a_slab_atom_Å": 0.3, "wavenumbers_cm-1": "787i 91 147 154 179 238 289 326 349 356 402 439 487 502 537 577 630 710 740 771 797 836 860 870 907 942 967 1006 1018 1076 1114 1145 1171 1181 1219 1241 1248 1289 1292 1336 1344 1390 1406 1432 1843 2775 2842 2869 2878 2884 2917 2942 2991 3010", "structure_Å": "C1 0.00 0.00 1.59; C2 -1.42 0.32 1.82; H3 -2.08 -0.50 2.17; C4 -1.86 1.65 2.18; H5 -2.84 1.70 2.68; C6 -0.94 2.80 2.56; H7 -1.51 3.74 2.42; H8 -0.72 2.75 3.65; C9 0.36 2.90 1.78; H10 0.77 4.44 1.75; C11 1.53 2.16 2.16; H12 2.50 2.67 2.02; C13 1.48 1.12 3.27; H14 2.50 0.98 3.68; H15 0.86 1.51 4.10; C16 0.92 -0.23 2.78; H17 0.39 -0.77 3.58; H18 1.77 -0.86 2.46; Rh(s) 0.52 -1.21 0.05; Rh(s) 0.65 1.44 0.28; Rh(s) -2.18 -1.25 0.02; Rh(s) -2.16 1.51 0.11; Rh(s) 0.55 4.21 0.16"}}, "run_times": ["a search for a fragment's poses with the learned potential PET-MAD (98 atoms): 644 s on 16 vCPUs (AMD EPYC).", "a search for a step's saddles with the learned potential PET-MAD (98 atoms): 621 s on 16 vCPUs (AMD EPYC).", "rev-vdW-DF2 search for a saddle and its ends in our DFT code, with the learned potential PET-MAD choosing the steps (98 atoms): 644 s on 16 vCPUs (Intel Xeon).", "rev-vdW-DF2 relaxation of a slab in our DFT code (80 atoms): 67 s on 16 vCPUs (Intel Xeon).", "rev-vdW-DF2 single point on a slab in our DFT code, with a search for lower electronic states, 3 runs (80 to 98 atoms): 36 to 509 s each on 16 vCPUs (AMD EPYC).", "r²SCAN+rVV10 single point on a slab in our DFT code, with a search for lower electronic states, 2 runs (80 to 98 atoms): 157 to 238 s each on 16 vCPUs (AMD EPYC).", "optB88-vdW single point on a slab in our DFT code, with a search for lower electronic states, 2 runs (80 to 98 atoms): 85 to 129 s each on 16 vCPUs (Intel Xeon).", "RPBE single point on a slab in our DFT code, with a search for lower electronic states, 2 runs (80 to 98 atoms): 53 to 153 s each on 16 vCPUs (AMD EPYC, Intel Xeon).", "searches for saddles and their ends with a learned potential, and not DFT (98 atoms): 16 s on one shared H100.", "rev-vdW-DF2 force constants of an adsorbate by finite differences in our DFT code, 3 runs (98 atoms): 877 to 2,427 s each on 16 vCPUs (Intel Xeon)."]}